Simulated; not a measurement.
{"formula": "TlCoPuS3", "space_group": "P2_1/m", "property": "orbital make-up of the electronic states", "method": {"name": "r²SCAN, with Löwdin's projections of the states", "program": "our DFT code", "known_error": "In our tests on 61 crystals, our DFT code and VASP agreed within 0.05 eV on a centre and 1 point on a share nine times in ten, but another choice of orbitals often changes a share by 10 to 60% of itself, and typically moves a centre by 0.1 eV, or by 0.3 for an early metal's d and 0.7 for a metal's p."}, "notes": ["Our DFT code projects the states on free atoms' orbitals, made orthogonal by Löwdin's method, and our own script averages over energy, so counts and shares are approximate.", "A shell's centre is the mean energy of the middle 80% of its filled states, over all its element's atoms, and its marks are the means around their 10% and 90% points. Its count includes its share of the bonds, so a formally empty shell has one too.", "Energies are from the valence-band top, and states are counted down to −12 eV, or −17 for Tl 6s, Tl 6p, Pu 6d and S 3p. A shell may have gaps between its marks, so its centre is a mean and needn't be a level. Weight in a distant band can pull a mark far out, and the centre too.", "In reality the 5f states of Pu are much changed by spin–orbit coupling and by correlation, which are left out, so their figures are only a rough guide.", "The shares of the highest filled and the lowest empty state are means over any states that are degenerate with them. Those within 0.3 eV can differ, since a flatter band nearby can outweigh that state.", "The rest of the states lies in shells that aren't named, such as most elements' outer s, or in no orbital, as between the atoms. Most metals' empty p shells aren't projected on, so their neighbours' counts and shares take in part of that weight.", "The d shell of Pu is wide enough to take in part of the neighbours' states, so its weight in the filled states can be too high.", "These states are calculated without spin–orbit coupling, which would split Tl 6p.", "The remaining notes are on the crystal's structure and ground state.", "A partly filled 5f shell has several states in r²SCAN, and a calculation can end in one that is up to 0.1 eV per atom above the lowest, with another gap and another ranking of the magnetic orders.", "r²SCAN puts the filled 5f levels of plutonium too high and the empty ones too low, so the real gap may be much wider than r²SCAN's.", "r²SCAN can choose the wrong magnetic order, or give one to a crystal that really has none."], "caution": "The crystal's structure or ground state is in some doubt; see the notes after the results.", "structure": {"cell": {"a": 8.779, "b": 4.002, "c": 9.102, "beta": 107.24}, "sites": [["Tl", "2e", 0.1929, 0.25, 0.2136], ["Co", "2e", 0.0857, 0.25, 0.5815], ["Pu", "2e", 0.6753, 0.25, 0.159], ["S", "2e", 0.1176, 0.25, 0.8486], ["S", "2e", 0.5425, 0.25, 0.8432], ["S", "2e", 0.8163, 0.25, 0.4742]], "relaxed_in": "r²SCAN", "starting_structure": "a calculated one from the Alexandria database"}, "values": {"filled_shells": {"Tl 6s": {"electrons_per_atom": 1.9, "centre_eV": -4.93, "lower_mark_eV": -6.4, "upper_mark_eV": -2.1}, "Tl 6p": {"electrons_per_atom": 0.8, "centre_eV": null, "lower_mark_eV": null, "upper_mark_eV": -1.7}, "Co 3d": {"electrons_per_atom": 7.6, "centre_eV": -2.51, "lower_mark_eV": -4.8, "upper_mark_eV": -0.7}, "Pu 6d": {"electrons_per_atom": 2.2, "centre_eV": null, "lower_mark_eV": null, "upper_mark_eV": -1.8}, "Pu 5f": {"electrons_per_atom": 5.2, "centre_eV": -1.31, "lower_mark_eV": -2.6, "upper_mark_eV": -0.4}, "S 3p": {"electrons_per_atom": 4.6, "centre_eV": -3.35, "lower_mark_eV": -5.4, "upper_mark_eV": -1.5}}, "shares_within_0.3_eV_of_the_valence_band_top_percent": {"Pu 5f": 90, "Co 3d": 4, "S 3p": 3, "Pu 6d": 2, "the rest": 1}, "shares_within_0.3_eV_of_the_conduction_band_bottom_percent": {"Pu 5f": 72, "S 3p": 13, "Co 3d": 11, "Pu 6d": 1, "Tl 6p": 1, "the rest": 2}, "shares_of_the_highest_filled_state_percent": {"Pu 5f": 88, "Co 3d": 4, "S 3p": 4, "Pu 6d": 1, "the rest": 1}, "shares_of_the_lowest_empty_state_percent": {"Pu 5f": 82, "Co 3d": 8, "S 3p": 7, "Pu 6d": 2, "Tl 6p": 1, "the rest": 1}}, "ground_state": {"method": "r²SCAN", "program": "our DFT code", "energy_above_hull_meV_per_atom": 55, "magnetic_order": "antiferromagnetic"}, "notes_on_the_results": {"notes": ["Part of Tl 6p lies far down, among the s bands, which pull its lower mark down to −12.9 eV, and can pull its centre too, which comes out at −4.85 eV, so neither is given as a value.", "Part of Pu 6d lies far down, among the s bands, which pull its lower mark down to −13.0 eV, and can pull its centre too, which comes out at −5.22 eV, so neither is given as a value.", "The remaining notes are on the crystal's structure and ground state.", "The ground state's moments on plutonium are the spins alone, without the orbital moments that spin–orbit coupling brings. The real moments on plutonium, and their order, may be quite different, or they may vanish.", "In its magnetic order, a distortion strains the crystal by up to 0.4% and shifts atoms by up to 0.02 Å, which is averaged out in the structure that is given."]}, "run_times": {"this_property": ["Our DFT code, r²SCAN single point with density of states (24 atoms, 4×4×4 k-mesh, 392-point k-mesh for the density of states, spin-polarised): 7.7 min on 16 vCPUs (Intel Xeon)."]}}